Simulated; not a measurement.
{"formula": "LiB3O5", "space_group": "Pna2_1", "property": "relaxed structure and ground state", "method": {"name": "r²SCAN", "program": "VASP 6.6.1", "in_general": "The crystal is relaxed with density functional theory in VASP, a plane-wave PAW code, using r²SCAN, a meta-GGA functional, with spin. DFT starts from a learned potential's guess (PET-MAD or PET-OMat) where that lies near the starting structure, and from the starting structure too where the guess goes far. A few collinear magnetic orders are tried wherever a moment survives, and the relaxation keeps the starting symmetry unless such an order lowers it. All this is at 0 K, for perfectly ordered crystals, without zero-point energy, spin–orbit coupling, a Hubbard U or long-range dispersion forces. VASP gives the energies, forces and stresses, and our own optimiser moves the atoms and the cell, with the stress corrected for the finite cutoff."}, "structure": {"cell": {"a": 8.381, "b": 7.341, "c": 5.184}, "sites": [["Li", "4a", 0.0817, 0.0684, 0], ["B", "4a", 0.0093, 0.6647, 0.1355], ["B", "4a", 0.1575, 0.7486, 0.7574], ["B", "4a", 0.195, 0.4423, 0.9393], ["O", "4a", 0.0587, 0.7986, 0.9613], ["O", "4a", 0.0857, 0.5034, 0.1404], ["O", "4a", 0.1163, 0.2941, 0.7918], ["O", "4a", 0.1598, 0.8734, 0.562], ["O", "4a", 0.2405, 0.5903, 0.7579]], "relaxed_in": "r²SCAN", "starting_structure": "a measured one from the Crystallography Open Database", "before_relaxation": {"space_group": "Pna2_1", "cell": {"a": 8.444, "b": 7.378, "c": 5.142}, "sites": [["Li", "4a", 0.0872, 0.0667, 0], ["B", "4a", 0.0097, 0.6643, 0.1448], ["B", "4a", 0.1571, 0.7485, 0.7651], ["B", "4a", 0.1943, 0.4432, 0.9481], ["O", "4a", 0.0581, 0.7978, 0.9694], ["O", "4a", 0.0865, 0.5044, 0.152], ["O", "4a", 0.1161, 0.2954, 0.8008], ["O", "4a", 0.1613, 0.8748, 0.5707], ["O", "4a", 0.2388, 0.5903, 0.7646]]}}, "values": {"volume_Å3_per_atom": 8.86, "density_g_per_cm3": 2.49, "formation_energy_eV_per_atom": -2.581, "cohesive_energy_eV_per_atom": 6.37, "band_gap_eV": 7.18, "least_direct_gap_eV": 7.18, "magnetic_order": "none"}, "measured": ["Measured at 293 K: a = 8.444 Å, b = 7.378 Å and c = 5.142 Å (Acta Crystallographica B, 1997; COD 2101954). The relaxed volume is 0.4% smaller. In the measured cell, the relaxed fractional coordinates put every atom within 0.07 Å of its measured place."], "notes_on_the_results": {"notes": ["Relaxed LiB₃O₅: space group Pna2_1, 36 atoms in the primitive cell, 8.86 Å³ per atom, 2.49 g/cm³", "Neighbours: Li has 4 O (2 at 2.00, 1 at 2.01 and 1 at 2.09 Å) [LiO₄, with angles of 93 to 141°; 2 more O at 2.76 to 2.84 Å]. B1 and B2 have 3 O at 1.35 to 1.40 Å. B3 has 4 O (2 at 1.46, 1 at 1.48 and 1 at 1.49 Å). O1, O3, O4 and O5 have 2 B at 1.35 to 1.49 Å (119 to 124° apart) and 1 Li at 2.00 to 2.09 Å. O2 has 2 B at 1.35 and 1.46 Å (124° apart). The shortest Li–Li distance is 3.10 Å.", "Formation energy: −2.581 eV per atom, from bcc Li (space group Im-3m), α-rhombohedral B (space group R-3m) and O₂ molecules.", "Cohesive energy: 6.37 eV per atom, from free atoms. The elements' own are Li 1.58, B 6.16, O 2.81.", "Magnetism: no moments survive from a start with parallel spins.", "Band gap (r²SCAN): 7.18 eV, direct, at Γ."]}, "run_times": {"this_calculation": ["The learned potential PET-MAD, first guess at the structure, which DFT may not use (36 atoms): 16 s on 4 vCPUs (Intel Xeon).", "VASP, r²SCAN single point (36 atoms, 16 k-points, spin-polarised, light settings): 7.4 min on 4 vCPUs (Intel Xeon).", "VASP, r²SCAN single point (36 atoms, 60 k-points): 2.5 min on 16 vCPUs (Intel Xeon).", "The learned potential PET-OMat, finite-difference Hessian to precondition DFT's relaxation (36 atoms): 11 s on 4 vCPUs (Intel Xeon).", "VASP, r²SCAN relaxation (36 atoms, 16 k-points, 2 steps): 3.4 min on 16 vCPUs (AMD EPYC).", "VASP, r²SCAN single point with band energies (36 atoms, 45 k-points, bands at 68 k-points): 9.3 min on 16 vCPUs (Intel Xeon).", "Together these used 4.6 vCPU-hours."]}}